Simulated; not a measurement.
{"formula": "Na2RuO4", "space_group": "P2_1/c", "property": "magnetic ordering temperature, exchange couplings and magnons", "method": {"name": "r²SCAN linear response, with a classical Monte Carlo", "program": "The DFT code and UppASD 6.0.2", "known_error": "On insulators it came within a fifth of the measured ordering temperature for 10 of 16 in our first test, but within a quarter for only 3 of 11 in a second, where it gave 0.5 to 5 times the measured one."}, "notes": ["The spins are turned slightly, with all the electrons free to relax, and the energy is mapped on E = −Σ J e·e over pairs of unit vectors, so a positive J favours parallel spins.", "The magnons are from linear spin-wave theory without anisotropy.", "The response is on a k-mesh of 30 points, with 572 empty bands and a smearing of 0.05 eV.", "Moments on 4d and 5d elements, here Ru, often shrink when they're turned far, which this model leaves out. Of the insulators on which we first tested this response against measurement, only one had such spins.", "The Curie–Weiss temperature is much rougher than an ordering temperature, and can have the wrong sign where couplings compete.", "A coupling's neighbours are the number of such pairs that an atom of its first site has, on average.", "With the same couplings, quantum spins S would have mean-field and Curie–Weiss temperatures (S + 1)/S times as large as these classical ones.", "An element's sites are numbered as they come in the structure.", "The remaining notes are on the crystal's structure and ground state.", "r²SCAN can choose the wrong magnetic order, or give one to a crystal that really has none."], "caution": "The crystal's structure or ground state is in some doubt; see the notes after the results.", "structure": {"cell": {"a": 10.635, "b": 7.013, "c": 10.838, "beta": 119.37}, "sites": [["Na", "4e", 0.1489, 0.0823, 0.0795], ["Na", "4e", 0.1946, 0.5431, 0.0897], ["Na", "4e", 0.3125, 0.0153, 0.9132], ["Na", "4e", 0.3441, 0.5011, 0.899], ["Ru", "4e", 0.0003, 0.2432, 0.7514], ["Ru", "4e", 0.4983, 0.7265, 0.7514], ["O", "4e", 0.0176, 0.1448, 0.6115], ["O", "4e", 0.0211, 0.5082, 0.3423], ["O", "4e", 0.1605, 0.1877, 0.407], ["O", "4e", 0.1732, 0.7371, 0.2642], ["O", "4e", 0.3362, 0.2231, 0.7532], ["O", "4e", 0.3345, 0.6388, 0.6126], ["O", "4e", 0.4513, 0.525, 0.1503], ["O", "4e", 0.493, 0.6832, 0.4]], "relaxed_in": "r²SCAN", "starting_structure": "a measured one from the Crystallography Open Database"}, "values": {"neel_temperature_K": 23, "mean_field_temperature_K": 95, "curie_weiss_temperature_K": -106, "model_keeps_the_order": true, "magnon_bandwidth_meV": 25, "fastest_magnon_speed_km_per_s": 11, "slowest_magnon_speed_km_per_s": 2.7, "mean_spins_with_what_they_induce_μB": {"Ru1": 1.88, "Ru2": 1.89}, "chief_couplings": [{"pair": "Ru1–Ru1", "distance_Å": 3.51, "neighbours": 2, "spins": "opposed", "J_meV": -12.9}, {"pair": "Ru1–Ru1", "distance_Å": 7.01, "neighbours": 2, "spins": "parallel", "J_meV": -1.0}, {"pair": "Ru2–Ru2", "distance_Å": 3.51, "neighbours": 2, "spins": "opposed", "J_meV": -11.6}, {"pair": "Ru2–Ru2", "distance_Å": 5.43, "neighbours": 2, "spins": "parallel", "J_meV": -0.3}, {"pair": "Ru2–Ru2", "distance_Å": 6.24, "neighbours": 1, "spins": "opposed", "J_meV": -0.7}, {"pair": "Ru2–Ru2", "distance_Å": 7.01, "neighbours": 2, "spins": "parallel", "J_meV": -1.3}, {"pair": "Ru1–Ru2", "distance_Å": 5.43, "neighbours": 1, "spins": "parallel", "J_meV": 0.32}]}, "ground_state": {"method": "r²SCAN", "program": "dft", "energy_above_hull_meV_per_atom": 0, "magnetic_order": "antiferromagnetic"}, "notes_on_the_results": {"notes": ["In this calculation it is an insulator. The moments on O1 (0.18 μB), O3 (0.13 μB), O4 (0.11 μB), O6 (0.16 μB) and O8 (0.18 μB) count as induced, and not as spins.", "All of one atom's couplings add up to: Ru1 +25.2, Ru2 +21.6 meV. In such a sum each counts as positive where it favours this order. The model fades them out between 7 and 14 Å, and each sum is of the faded ones, though the chief couplings are given whole. In the model, parallel spins lie 25 meV per spin above this order, with the structure held.", "In the model this order is stable against every small turn, so no spiral, canting or other order lies lower.", "The remaining notes are on the crystal's structure and ground state.", "Learned potentials relaxed some other structures of this formula and put them higher, and DFT didn't calculate them, so one may still be lower.", "Without a U, the gap in r²SCAN of a compound with moments on an open d shell can be several times too narrow.", "The ground state leaves out spin–orbit coupling, which is strong on Ru, and can change or remove the moments, and with them the order and any gap."]}, "run_times": {"this_property": ["r²SCAN single point (56 atoms, 24 k-points, spin-polarised, light settings): 23 s on 16 vCPUs (AMD EPYC).", "r²SCAN single point with exchange couplings (56 atoms, 30 k-points, spin-polarised): 20 min on 32 vCPUs (AMD EPYC).", "UppASD, classical Heisenberg Monte Carlo temperature scan with the model's ground state and spin waves (8 spins and 448 couplings per cell, supercells of some thousands of spins): 17 s on 16 vCPUs (Intel Xeon).", "Together these used 11 vCPU-hours."]}}